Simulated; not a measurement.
{"series": "Fe on Li's site in different crystals", "what_changes": "the host, in order of its band gap", "about": "These values are gathered from the members' own records, and the series may have further members that aren't given here. A pair of members is compared in the methods that have both. The methods disagree on it if two put it in opposite orders, each by more than any stated margin, and it's otherwise too close to tell if one is within that margin. Signs are counted likewise. A percentage is null where the mean size is within the margin. Agreement between methods doesn't show that they're right.", "quantities": [{"quantity": "the donor level, at which it stops being positive, in eV below the conduction-band bottom", "methods_and_checks": ["Each member is one guest atom in a supercell at one k-point, corrected for the cell's size, and usually by a larger cell in r²SCAN, which in narrow gaps has four. With VASP its structures were searched for in PBEsol and relaxed in r²SCAN, with rVV10 where that is named. The hybrids HSE06 and DD-RSH-CAM, in our DFT code, start mainly from those and from each other's, and r²SCAN's levels are set against HSE06's band edges, so the three aren't independent. Spin–orbit coupling is left out. Where an element has several sites, members may be on different ones. A value that isn't settled is left out, and the members' own records have further doubts. On 104 measured levels r²SCAN was 14% of the gap off on average, which passed our mark. It missed on 3d metals on a site and in Ge. On 105 measured levels HSE06 was 13% of the gap off on average, which passed our mark. It missed on 3d metals on a site, on interstitials and in Ge. On 98 measured levels DD-RSH-CAM was 16% of the gap off on average, which passed our mark. It missed on 3d metals on a site, on interstitials, in Ge, on single acceptors, on interstitial hydrogen and on 3d metals. The tests of the method as it's run here weren't blind: the calculation, and our rules for which values count, were refined after results on those cases had been seen, though nothing was fitted to them. In earlier blind tests against measurement, all three passed our mark on hydrogen and missed it on single donors, and r²SCAN passed it on 3d metals and missed it on single acceptors. A level in the gap is never negative, so the tally of signs says nothing here."], "members": [{"member": "LiNbO3 (R3c)", "note": "It isn't settled in DD-RSH-CAM.", "r²SCAN": 0.75, "HSE06": 0.47}, {"member": "LiTaO3 (R3c)", "r²SCAN": 0.82, "HSE06": 0.34, "DD-RSH-CAM": 0.46}], "agreement": {"margin": 0.05, "all methods": {"on_each_member's_sign": {"agree": 2, "disagree": 0}, "on_each_pair's_order": {"agree": 0, "disagree": 1}}, "HSE06 against r²SCAN": {"on_each_member's_sign": {"agree": 2, "disagree": 0}, "on_each_pair's_order": {"agree": 0, "disagree": 1}, "mean_difference": -0.38, "mean_absolute_difference_as_percent_of_the_mean_size": 48.4, "mean_absolute_difference_in_changes_between_members_as_percent_of_their_mean_size": 285.7}}}, {"quantity": "the acceptor level, at which it turns negative, in eV above the valence-band top", "methods_and_checks": ["Each member is one guest atom in a supercell at one k-point, corrected for the cell's size, and usually by a larger cell in r²SCAN, which in narrow gaps has four. With VASP its structures were searched for in PBEsol and relaxed in r²SCAN, with rVV10 where that is named. The hybrids HSE06 and DD-RSH-CAM, in our DFT code, start mainly from those and from each other's, and r²SCAN's levels are set against HSE06's band edges, so the three aren't independent. Spin–orbit coupling is left out. Where an element has several sites, members may be on different ones. A value that isn't settled is left out, and the members' own records have further doubts. On 104 measured levels r²SCAN was 14% of the gap off on average, which passed our mark. It missed on 3d metals on a site and in Ge. On 105 measured levels HSE06 was 13% of the gap off on average, which passed our mark. It missed on 3d metals on a site, on interstitials and in Ge. On 98 measured levels DD-RSH-CAM was 16% of the gap off on average, which passed our mark. It missed on 3d metals on a site, on interstitials, in Ge, on single acceptors, on interstitial hydrogen and on 3d metals. The tests of the method as it's run here weren't blind: the calculation, and our rules for which values count, were refined after results on those cases had been seen, though nothing was fitted to them. In earlier blind tests against measurement, all three passed our mark on hydrogen and missed it on single donors, and r²SCAN passed it on 3d metals and missed it on single acceptors. A level in the gap is never negative, so the tally of signs says nothing here."], "members": [{"member": "LiNbO3 (R3c)", "note": "It isn't settled in DD-RSH-CAM.", "r²SCAN": 4.48, "HSE06": 4.8}, {"member": "LiTaO3 (R3c)", "note": "None is counted, though there may be one, in HSE06.", "r²SCAN": 5.04, "DD-RSH-CAM": 6.19}]}, {"quantity": "formation energy from the elements at 0 K, with the Fermi level in mid-gap, in eV", "methods_and_checks": ["The guest comes from its element at 0 K, and any atom that it replaces returns to its own, so no compound limits their chemical potentials. The Fermi level is in the middle of HSE06's gap, and each method has its own lowest charge there. The elements have r²SCAN's structures and magnetic orders in each method, but for weak moments and moves worth under 0.05 eV, and any change that r²SCAN found in a larger supercell is added in each. Unless it's noted otherwise, the r²SCAN and rev-vdW-DF2 values are VASP's, shifted by our DFT code's difference from it on single points in r²SCAN. The HSE06 value comes from the same code and supercells as its levels, with no dispersion forces. The rev-vdW-DF2 value comes from single points in VASP on r²SCAN's structures and spins, at each charge within 0.5 eV of the lowest in r²SCAN. HSE06's and rev-vdW-DF2's formation energies haven't been checked against measurements."], "members": [{"member": "LiNbO3 (R3c)", "note": "HSE06's value rests on elemental Fe, and a hybrid is poorly suited to a magnetic metal.", "r²SCAN": 0.56, "HSE06": -0.03, "rev-vdW-DF2": 1.4}, {"member": "LiTaO3 (R3c)", "note": "HSE06's value rests on elemental Fe, and a hybrid is poorly suited to a magnetic metal.", "r²SCAN": 1.17, "HSE06": 0.47, "rev-vdW-DF2": 1.93}], "agreement": {"margin": 0.1, "all methods": {"on_each_member's_sign": {"agree": 1, "disagree": 0, "too_close_to_tell": 1}, "on_each_pair's_order": {"agree": 1, "disagree": 0}}, "HSE06 against r²SCAN": {"on_each_member's_sign": {"agree": 1, "disagree": 0, "too_close_to_tell": 1}, "on_each_pair's_order": {"agree": 1, "disagree": 0}, "mean_difference": -0.645, "mean_absolute_difference_as_percent_of_the_mean_size": 74.6, "mean_absolute_difference_in_changes_between_members_as_percent_of_their_mean_size": 18.0}, "rev-vdW-DF2 against r²SCAN": {"on_each_member's_sign": {"agree": 2, "disagree": 0}, "on_each_pair's_order": {"agree": 1, "disagree": 0}, "mean_difference": 0.8, "mean_absolute_difference_as_percent_of_the_mean_size": 92.5, "mean_absolute_difference_in_changes_between_members_as_percent_of_their_mean_size": 13.1}}}]}